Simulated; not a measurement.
{"formula": "Y3Ag2", "space_group": "I4/mmm", "property": "plasma frequency and Fermi velocity", "method": {"name": "r²SCAN", "program": "The DFT code and BoltzTraP2 26.3.1", "known_error": "In our tests on 28 metals, its plasma frequencies missed the measured ones by 13% in the median and were mostly too high, most of all in the magnets Fe and FeSn, at 1.7 and 2.6 times the measured."}, "notes": ["BoltzTraP2 interpolated the bands from 220 irreducible k-points. The sums over the Fermi surface are at 300 K, without spin–orbit coupling. The plasma frequency is Drude's, unscreened. All electrons are taken to have one mean free path λ, which isn't calculated. Correlations that make electrons heavier are left out.", "These are the figures of the magnetic order that is given, and can change much with that order.", "The remaining notes are on the crystal's structure and ground state.", "r²SCAN can give a metal moments that are too large, or that the real one lacks, and can choose the wrong order."], "structure": {"cell": {"a": 3.625, "c": 19.636}, "sites": [["Y", "2a", 0, 0, 0], ["Y", "4e", 0, 0, 0.1847], ["Ag", "4e", 0, 0, 0.4064]], "relaxed_in": "r²SCAN", "starting_structure": "a calculated one from the Alexandria database"}, "values": {"plasma_frequency_eV": 3.13, "rms_fermi_velocity_1e5_m_per_s": 4.02, "resistivity_times_mean_free_path_1e-16_ohm_m2": 21.6, "lowest_plasma_frequency_eV": 0.99, "highest_plasma_frequency_eV": 3.77, "resistivity_times_mean_free_path_along_best_axis_1e-16_ohm_m2": 15.1, "resistivity_times_mean_free_path_along_worst_axis_1e-16_ohm_m2": 150}, "ground_state": {"method": "r²SCAN", "program": "dft", "energy_above_hull_meV_per_atom": 13, "magnetic_order": "antiferromagnetic"}, "notes_on_the_results": {"notes": ["The plasma frequency is 3.77 eV in the ab plane and 0.99 along c, with a root mean square of 3.13. On their own k-mesh, these sums have 0.60 states per eV and atom at the Fermi level.", "The resistivity times λ is 15.1 × 10⁻¹⁶ Ω m² in the ab plane and 150 along c, with a harmonic mean of 21.6."]}, "run_times": {"this_property": ["r²SCAN single point with band energies, 5 runs (10 atoms, 392 k-points, spin-polarised): from 18 s (bands at 45 k-points) to 55 s (bands at 320 k-points) on 16 vCPUs (AMD EPYC), summing to 3.1 min.", "BoltzTraP2, band interpolation and Boltzmann transport, 3 runs (10 atoms, 18 bands): from 6 s (45 irreducible k-points) to 6 s (220 irreducible k-points) on 4 vCPUs (AMD EPYC), summing to 18 s.", "Together these used 50 vCPU-minutes."]}}